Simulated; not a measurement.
{"formula": "Tm2H2BrCl3", "space_group": "P3m1", "property": "band gap", "method": {"name": "HSE06, without phonons or spin–orbit coupling", "program": "our DFT code"}, "notes": ["Real 4f levels can lie within the gap, and absorb light below it.", "Coordinates of k are in the reciprocal axes of the conventional cell.", "The remaining notes are on the crystal's structure and ground state.", "Tm is calculated as trivalent, with its 4f electrons held in the core, so their moment and levels are left out. Its PAW file is pslibrary's, regenerated with an added f projector that was set by agreement with VASP.", "Tm's empty 4f level may really lie below the conduction band, and narrow the gap."], "structure": {"cell": {"a": 3.668, "c": 13.185}, "sites": [["Tm", "1a", 0, 0, 0], ["Tm", "1a", 0, 0, 0.4877], ["H", "1b", "1/3", "2/3", 0.4878], ["H", "1c", "2/3", "1/3", 0.9985], ["Br", "1b", "1/3", "2/3", 0.8546], ["Cl", "1b", "1/3", "2/3", 0.1303], ["Cl", "1c", "2/3", "1/3", 0.3568], ["Cl", "1c", "2/3", "1/3", 0.6188]], "relaxed_in": "r²SCAN+rVV10", "starting_structure": "a calculated one from the Open Quantum Materials Database"}, "values": {"band_gap_eV": 5.19, "gap_type": "direct", "valence_top_at": "Γ", "conduction_bottom_at": "Γ", "least_direct_gap_eV": 5.19}, "ground_state": {"method": "r²SCAN+rVV10", "program": "our DFT code", "energy_above_hull_meV_per_atom": 2, "band_gap_eV": 4.55, "magnetic_order_without_4f_moments": "none"}, "notes_on_the_results": {"notes": ["The valence bands are as high at a point near k = (0.05, 0.01, 0.06), to within 0.01 eV."], "on_the_method": {"known_error": "In our tests on ten ionic halides to which it gave 4 to 6 eV, HSE06 was 1.1 to 2.6 eV narrower than the measured band gap."}}, "run_times": {"this_property": ["Our DFT code, HSE06 single point with band energies (8 atoms, 36 k-points, bands at 3 k-points): 13 s on 16 vCPUs (AMD EPYC)."]}}